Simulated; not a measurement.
{"material": "amorphous SiO₂/largely crystalline HfO₂ with an oxide layer of 50% Nb and 50% P", "family": "dipole layers between amorphous silica and largely crystalline hafnia", "design": {"dopant": "P", "codopant": "Nb", "share": 50}, "added_cations_1e14_per_cm2": {"Nb": 3.63, "P": 3.63}, "method": "Learned potentials made this structure. NEP89 quenched the two films, and PET-MAD relaxed them, and then, with every mass set to 25 u, melted the middle of the stack at 5000 K, held it at 3200 K for 4.5 ps, cooled it to 1400 K in 9 ps and then to 100 K, and relaxed it. r²SCAN at 500 eV (PAW, Γ point, dipole correction) then relaxed it for up to 12 steps, towards 0.12 eV/Å. Atoms tagged 0 stayed where the potentials put them, and those tagged 2 moved as one body. The undoped stacks' and crystalline oxides' values were calculated beforehand in the DFT code, with the same PAW files. A threshold shift is the vacuum step of a blank, which is the same stack with a layer of HfO₂, less this stack's. In trials with P alone, no chain of bonds joined the silica to the hafnia in 3 of 16 cells. The shift of such a cell is that of two separate faces with the oxide between them, and not of a bonded gate stack.", "check_against_measurements": "This method missed its check: for six elements, differences between mean shifts were 0.32 V off, where 0.25 was allowed and predicting no change gives 0.44. That supports a large change's direction, and not its size. The other quantities are unchecked. No measured shift was compared for Nb. No measured shift was compared for P.", "limits": "There is no silicon channel, gate metal or fixed charge, and the layer was put at the interface by hand. The potentials have no explicit long-range electrostatics. PET-MAD's energies favour large dipoles more than r²SCAN's do, so it probably exaggerates differences between layers. The slab's free faces can set its gap. The melt's height is fixed by an assumed volume for each oxide, which the added thickness mostly repeats.", "note": "This is one small glass. Its step scatters from glass to glass by 0.6 to 1.2 V, depending on the layer, so only the mean of many is a prediction. A state's shares are as the DFT code divides it among the atoms, and another division would give other shares.", "zero_of_the_shifts": "The blank only adds HfO₂ to HfO₂, which should shift nothing, yet its vacuum step lies 0.26 ± 0.05 V from that of the stack with no layer, for an unknown cause. So the zero of these shifts is unsure by about that much, and those from the blank were mostly more negative than the measured ones.", "threshold_shift_of_all_cells_V": {"mean": -0.368, "standard_error": 0.099, "cells": 125, "mean_from_the_stack_with_no_layer": -0.098}, "r2SCAN": {"vacuum_step_hafnia_less_silica_eV": -1.932, "slab_gap_eV": 3.031, "highest_filled_state_shares": {"Si": 0.0, "O": 0.94, "Hf": 0.0, "P": 0.06, "Nb": 0.0}, "lowest_empty_state_shares": {"Si": 0.0, "O": 0.32, "Hf": 0.12, "P": 0.0, "Nb": 0.56}, "threshold_shift_V": 0.406, "largest_force_left_eV_per_angstrom": 0.5, "dopants": {"Nb": {"effective_coordination_number": 4.62, "oxygen_bond_angstrom": 1.908, "share_of_its_oxygens_on_Si": 0.26, "share_of_its_oxygens_on_Hf": 0.58}, "P": {"effective_coordination_number": 3.9, "oxygen_bond_angstrom": 1.539, "share_of_its_oxygens_on_Si": 0.31, "share_of_its_oxygens_on_Hf": 0.5}}, "Si_O_Si_bridges": 42, "oxygens_on_one_Si": 12, "O_O_bonds": 0}, "structure_from_the_learned_potentials": {"cell_angstrom": [10.5, 10.5, 30.0], "elements": "Si Si O O Si O Si O Si Si O O O O O O Si O O Si O O Si O O O O O Si O O O O Si O O Si Si O O Si O Si Si O O Si Si O O O O O O Si O O O O O O O Si O O Si O Si Si O O Si O O O Hf Hf O Hf Hf O Hf Hf O O O O O O Hf O O O O O O O O O Hf Hf O O O Hf Hf O O O Hf O O O O Hf O Hf O O Hf Hf O Hf Hf Hf Hf O O O O O Hf O Hf O O O O O Hf O O O Hf O P Nb O Nb O O P O O O O O P O Nb P O O O O O O O Nb O O O", "tags": "1010111100011110001000011011000000011001111000111010100111000110000100011122122211121221221112212221211211121222212111221211212111222211212111221111111111111111111111111111", "positions_angstrom": [[2.817, 6.128, 13.803], [3.743, 7.962, 6.188], [1.92, 7.279, 13.159], [6.683, 7.696, 8.083], [1.434, 8.81, 13.157], [1.255, 7.79, 9.546], [4.132, 10.106, 12.153], [2.722, 5.631, 9.229], [7.82, 4.75, 7.241], [2.595, 2.684, 7.517], [5.491, 1.182, 6.354], [2.461, 1.283, 14.737], [3.683, 6.739, 15.058], [6.724, 1.479, 11.717], [6.437, 9.629, 9.992], [7.615, 5.301, 8.759], [2.109, 6.927, 8.497], [10.08, 1.79, 8.354], [6.281, 6.987, 10.477], [6.416, 6.373, 8.967], [4.412, 10.348, 8.316], [3.906, 3.559, 7.837], [4.159, 0.345, 6.78], [0.272, 0.839, 16.092], [4.539, 0.454, 13.483], [9.396, 4.462, 7.078], [3.893, 2.918, 13.025], [4.356, 0.479, 10.788], [6.806, 7.455, 6.471], [1.114, 6.364, 7.365], [6.284, 1.548, 8.851], [2.072, 2.208, 8.954], [2.573, 7.153, 5.336], [4.028, 4.717, 8.958], [5.128, 5.672, 8.305], [9.502, 6.749, 11.392], [0.074, 8.851, 9.239], [6.64, 1.864, 7.285], [7.368, 5.939, 6.216], [3.743, 5.494, 12.657], [10.389, 2.306, 12.153], [10.324, 8.796, 12.744], [1.666, 0.171, 15.607], [9.496, 8.738, 6.543], [3.752, 9.564, 5.888], [1.523, 3.654, 6.844], [3.919, 1.778, 14.21], [0.78, 1.311, 9.342], [4.318, 4.079, 10.453], [0.493, 5.216, 5.148], [1.391, 9.394, 14.651], [6.892, 3.44, 7.008], [9.586, 9.149, 10.486], [9.544, 8.254, 8.104], [1.056, 6.641, 5.773], [2.546, 9.642, 12.276], [0.897, 10.227, 9.0], [0.555, 1.528, 10.919], [3.296, 7.754, 7.752], [2.926, 1.389, 6.627], [8.011, 1.134, 6.888], [9.965, 1.29, 13.351], [4.453, 4.151, 12.088], [10.473, 7.84, 5.591], [5.292, 7.533, 5.855], [9.605, 1.288, 6.86], [10.063, 10.273, 6.478], [5.41, 0.309, 9.533], [0.107, 3.94, 6.14], [7.954, 8.522, 6.001], [10.096, 2.412, 5.751], [6.425, 8.483, 11.141], [3.993, 9.133, 19.596], [1.075, 7.622, 19.234], [2.009, 4.046, 23.035], [8.729, 0.545, 24.417], [4.752, 3.853, 20.739], [4.727, 7.551, 22.842], [3.482, 0.547, 24.426], [6.143, 2.297, 23.316], [5.746, 9.453, 21.236], [2.269, 9.186, 18.687], [0.109, 3.053, 17.255], [9.98, 4.049, 22.831], [0.564, 2.401, 21.186], [9.978, 0.548, 22.835], [4.778, 2.3, 24.793], [0.174, 1.724, 18.808], [4.728, 0.551, 22.839], [0.896, 5.797, 23.317], [3.152, 7.086, 17.904], [0.838, 4.179, 19.168], [0.438, 9.226, 21.268], [9.977, 7.548, 22.832], [2.008, 7.549, 23.036], [5.906, 7.991, 16.211], [10.026, 2.3, 24.791], [7.586, 9.298, 24.84], [7.585, 5.793, 24.846], [4.259, 3.02, 17.385], [6.143, 9.297, 23.319], [3.365, 4.148, 19.226], [7.284, 9.649, 18.346], [2.335, 2.298, 24.852], [9.928, 7.534, 20.605], [10.395, 0.543, 20.549], [8.144, 10.255, 15.391], [2.336, 9.298, 24.851], [3.325, 2.304, 21.121], [3.48, 7.547, 24.428], [7.258, 0.547, 23.025], [4.728, 4.055, 22.841], [2.008, 0.547, 23.038], [2.262, 2.769, 17.369], [0.895, 2.297, 23.32], [8.613, 5.805, 20.994], [7.617, 8.802, 16.548], [5.99, 5.642, 21.134], [10.027, 9.294, 24.791], [8.732, 7.544, 24.418], [9.93, 4.213, 20.721], [7.584, 2.295, 24.84], [4.597, 0.642, 20.695], [5.08, 7.61, 20.566], [0.894, 9.296, 23.32], [2.115, 5.874, 19.429], [7.258, 4.047, 23.026], [0.721, 5.85, 21.094], [10.153, 5.126, 16.978], [4.65, 2.281, 15.584], [7.254, 7.545, 23.033], [3.48, 4.047, 24.427], [10.027, 5.795, 24.788], [8.731, 4.045, 24.416], [3.482, 6.382, 20.675], [8.519, 3.839, 19.434], [4.778, 5.798, 24.803], [8.323, 0.488, 20.291], [2.335, 5.798, 24.847], [2.102, 2.383, 19.478], [8.814, 2.352, 16.685], [8.96, 7.331, 16.417], [4.78, 9.3, 24.797], [6.141, 5.795, 23.324], [5.984, 6.891, 18.885], [9.006, 6.056, 17.304], [9.065, 1.395, 15.117], [5.138, 8.805, 12.094], [7.276, 5.349, 19.455], [9.843, 5.179, 13.899], [1.965, 0.312, 19.848], [0.485, 4.287, 14.084], [2.396, 10.04, 16.928], [4.781, 4.928, 16.805], [5.87, 2.184, 21.154], [9.08, 3.104, 11.619], [7.692, 2.408, 14.243], [9.319, 8.16, 11.69], [4.268, 1.605, 18.836], [4.57, 6.711, 16.726], [8.259, 9.659, 19.534], [8.041, 8.459, 20.469], [5.944, 4.039, 19.089], [7.63, 5.386, 17.35], [1.86, 4.978, 14.472], [9.721, 9.459, 19.026], [6.054, 4.258, 12.35], [9.111, 6.569, 18.777], [7.38, 2.889, 12.438], [7.822, 8.558, 12.065], [0.896, 3.442, 12.793], [0.296, 3.211, 15.187]]}, "structure_after_r2SCAN": {"cell_angstrom": [10.5, 10.5, 30.0], "elements": "Si Si O O Si O Si O Si Si O O O O O O Si O O Si O O Si O O O O O Si O O O O Si O O Si Si O O Si O Si Si O O Si Si O O O O O O Si O O O O O O O Si O O Si O Si Si O O Si O O O Hf Hf O Hf Hf O Hf Hf O O O O O O Hf O O O O O O O O O Hf Hf O O O Hf Hf O O O Hf O O O O Hf O Hf O O Hf Hf O Hf Hf Hf Hf O O O O O Hf O Hf O O O O O Hf O O O Hf O P Nb O Nb O O P O O O O O P O Nb P O O O O O O O Nb O O O", "tags": "1010111100011110001000011011000000011001111000111010100111000110000100011122122211121221221112212221211211121222212111221211212111222211212111221111111111111111111111111111", "positions_angstrom": [[2.751, 6.108, 13.547], [3.743, 7.962, 6.188], [1.824, 7.216, 12.898], [6.683, 7.696, 8.083], [1.418, 8.77, 12.986], [1.249, 7.798, 9.54], [4.059, 10.043, 12.037], [2.728, 5.635, 9.247], [7.82, 4.75, 7.241], [2.595, 2.684, 7.517], [5.491, 1.182, 6.354], [2.282, 1.405, 14.512], [3.732, 6.816, 14.647], [6.724, 1.477, 12.055], [6.457, 9.641, 9.989], [7.615, 5.301, 8.759], [2.109, 6.927, 8.497], [10.08, 1.79, 8.354], [6.279, 6.98, 10.475], [6.416, 6.373, 8.967], [4.412, 10.348, 8.316], [3.906, 3.559, 7.837], [4.159, 0.345, 6.78], [0.114, 0.588, 15.736], [4.346, 0.344, 13.411], [9.396, 4.462, 7.078], [3.755, 2.826, 12.758], [4.384, 0.496, 10.758], [6.806, 7.455, 6.471], [1.114, 6.364, 7.365], [6.284, 1.548, 8.851], [2.072, 2.208, 8.954], [2.573, 7.153, 5.336], [4.028, 4.717, 8.958], [5.128, 5.672, 8.305], [9.474, 6.78, 11.312], [0.07, 8.861, 9.237], [6.64, 1.864, 7.285], [7.368, 5.939, 6.216], [3.631, 5.414, 12.422], [10.271, 2.451, 12.068], [10.28, 8.809, 12.72], [1.626, 0.184, 15.359], [9.496, 8.738, 6.543], [3.752, 9.564, 5.888], [1.523, 3.654, 6.844], [3.778, 1.75, 13.974], [0.772, 1.333, 9.35], [4.388, 3.991, 10.358], [0.493, 5.216, 5.148], [1.616, 9.323, 14.482], [6.892, 3.44, 7.008], [9.559, 9.179, 10.466], [9.544, 8.254, 8.104], [1.056, 6.641, 5.773], [2.475, 9.574, 12.024], [0.895, 10.244, 9.04], [0.514, 1.624, 10.912], [3.296, 7.754, 7.752], [2.926, 1.389, 6.627], [8.011, 1.134, 6.888], [9.784, 1.492, 13.281], [4.42, 4.077, 11.97], [10.473, 7.84, 5.591], [5.292, 7.533, 5.855], [9.605, 1.288, 6.86], [10.063, 10.273, 6.478], [5.421, 0.304, 9.508], [0.107, 3.94, 6.14], [7.954, 8.522, 6.001], [10.096, 2.412, 5.751], [6.41, 8.478, 11.12], [4.163, 9.306, 19.3], [1.48, 8.036, 18.976], [2.382, 4.639, 22.776], [9.101, 1.138, 24.158], [5.075, 4.62, 20.45], [5.1, 8.144, 22.583], [3.855, 1.14, 24.168], [6.516, 2.89, 23.058], [6.055, 10.039, 20.92], [2.44, 9.736, 18.557], [-0.11, 3.698, 17.327], [10.352, 4.642, 22.572], [0.925, 2.96, 20.955], [10.351, 1.141, 22.576], [5.151, 2.894, 24.534], [0.442, 2.274, 18.629], [5.1, 1.144, 22.58], [1.268, 6.39, 23.058], [3.535, 7.172, 17.532], [1.279, 4.718, 18.981], [0.874, 9.774, 20.995], [10.349, 8.141, 22.573], [2.381, 8.142, 22.778], [6.028, 8.187, 15.832], [10.399, 2.893, 24.532], [7.959, 9.891, 24.582], [7.958, 6.386, 24.587], [4.387, 3.256, 16.93], [6.515, 9.89, 23.06], [3.808, 4.582, 18.815], [7.685, 10.067, 18.088], [2.708, 2.89, 24.594], [10.353, 8.083, 20.329], [10.722, 1.109, 20.351], [7.859, 10.641, 15.21], [2.709, 9.891, 24.593], [3.744, 2.932, 20.801], [3.853, 8.14, 24.17], [7.63, 1.14, 22.766], [5.101, 4.648, 22.582], [2.38, 1.14, 22.78], [2.452, 3.197, 17.112], [1.268, 2.89, 23.062], [9.002, 6.305, 20.672], [7.672, 9.112, 16.317], [6.438, 6.301, 20.932], [10.4, 9.886, 24.532], [9.104, 8.137, 24.159], [10.362, 4.774, 20.462], [7.957, 2.888, 24.581], [5.09, 1.377, 20.442], [5.434, 8.168, 20.343], [1.267, 9.89, 23.061], [2.576, 6.306, 19.124], [7.631, 4.64, 22.768], [1.102, 6.398, 20.863], [10.542, 5.794, 16.727], [4.634, 2.316, 15.228], [7.627, 8.138, 22.774], [3.853, 4.64, 24.169], [10.399, 6.388, 24.529], [9.104, 4.638, 24.157], [3.989, 6.546, 20.448], [9.2, 4.495, 18.867], [5.15, 6.391, 24.544], [8.664, 1.014, 19.972], [2.707, 6.391, 24.589], [2.446, 2.902, 19.167], [8.896, 2.512, 16.789], [9.318, 7.98, 16.076], [5.152, 9.893, 24.539], [6.513, 6.388, 23.066], [6.521, 7.523, 18.717], [9.396, 6.738, 16.999], [9.078, 1.631, 15.128], [5.082, 8.762, 12.018], [7.684, 6.036, 19.179], [9.892, 5.414, 13.887], [2.255, 0.894, 19.627], [0.44, 4.418, 14.058], [2.471, 10.325, 16.705], [5.19, 5.08, 16.398], [6.283, 2.846, 20.908], [8.986, 3.238, 11.481], [7.789, 2.874, 14.369], [9.283, 8.18, 11.651], [4.584, 1.995, 18.505], [4.754, 6.834, 16.186], [8.658, 10.157, 19.265], [8.46, 9.009, 20.273], [6.518, 4.645, 19.009], [8.006, 6.081, 17.052], [1.878, 5.009, 14.391], [10.147, 9.976, 18.826], [5.978, 4.262, 12.383], [9.485, 7.282, 18.468], [7.389, 2.986, 12.53], [7.793, 8.562, 12.056], [0.774, 3.552, 12.777], [0.178, 3.404, 15.224]]}, "run_times": ["melt and quench of 2 cells with the learned potential PET-MAD, 64 runs (172 atoms): 2,159 to 6,848 s each on 4 vCPUs (AMD EPYC, Intel Xeon).", "r²SCAN relaxation, 127 runs (172 atoms): 137 to 785 s each on 16 vCPUs (AMD EPYC, Intel Xeon).", "HSE06 single point, 4 runs (172 atoms): 536 to 922 s each on 16 vCPUs (AMD EPYC, Intel Xeon)."]}